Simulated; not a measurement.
{"formula": "Be2SiO4", "space_group": "R-3", "property": "the elastic constants, and the bulk, shear and Young's moduli, in HSE06", "method": {"name": "small strains in HSE06, starting from the crystal as relaxed in HSE06", "program": "dft", "run_in": "HSE06", "as_run": ["The DFT code strained the relaxed crystal in HSE06. Its stresses are corrected for a coarse k-mesh by runs of r²SCAN."], "in_general": "The crystal is relaxed in HSE06, with D3 dispersion if its ground state is in HSE06+D3 or has layers, chains or molecules, and strained slightly along each independent direction, in its magnetic order. Each cell's atoms are relaxed on a coarse k-mesh, and r²SCAN's change of stress on a fine one corrects for that, except in magnetic, correlated or nearly gapless insulators. The moduli are Hill's means at 0 K. The DFT code relaxes the crystal and each strained cell's atoms, and gives the stresses. Our own scripts combine them and fit the constants."}, "notes": ["The DFT code strained the relaxed crystal in HSE06. Its stresses are corrected for a coarse k-mesh by runs of r²SCAN."], "values": {"bulk_modulus_in_HSE06_in_GPa": 191, "shear_modulus_in_HSE06_in_GPa": 104, "Young's_modulus_in_HSE06_in_GPa": 265}, "structure": {"cell": {"a": 12.455, "c": 8.233}, "sites": [["Be", "18f", 0.0154, 0.2098, 0.4156], ["Be", "18f", 0.0172, 0.2115, 0.0844], ["Si", "18f", 0.0157, 0.2114, 0.75], ["O", "18f", 0, 0.6671, 0.5834], ["O", "18f", 0.0864, 0.2086, 0.5847], ["O", "18f", 0.0878, 0.2092, 0.2497], ["O", "18f", 0.0875, 0.2098, 0.9153]], "relaxed_in": "HSE06", "starting_structure": "a measured one from the Crystallography Open Database"}, "notes_on_the_results": {"notes": ["Elastic constants in GPa (atoms relaxed under strains of about 1%, x along a and y in the plane of a and b): C₁₁ = 335, C₁₂ = 140, C₁₃ = 91.7, C₃₃ = 402, C₄₄ = 92.1, C₁₄ = 0.3, C₁₅ = 0.0.", "A polycrystal, by Hill's mean: bulk modulus 191 GPa, shear modulus 104 GPa, Young's modulus 265 GPa, Poisson's ratio 0.27.", "Held at HSE06's lattice and not its own, and with its atoms relaxed, r²SCAN gives a bulk modulus of 193 GPa and a shear modulus of 104 GPa."]}, "run_times": {"this_calculation": ["r²SCAN relaxation in a fixed cell for the elastic constants, 5 runs (42 atoms, 4×4×4 k-mesh, 4 steps): 16 to 32 s each on 16 vCPUs, summing to 1.8 min.", "HSE06 relaxation in a fixed cell for the elastic constants, 4 runs (42 atoms, 2×2×2 k-mesh): from 12 s to 31 s (both of those: 3 steps) on 16 vCPUs, summing to 73 s.", "r²SCAN single point for the elastic constants, 4 runs (42 atoms, 2×2×2 k-mesh): 7 s each on 4 vCPUs (AMD EPYC), summing to 28 s.", "r²SCAN single point for the elastic constants, 4 runs (42 atoms, 4×4×4 k-mesh): 8 to 15 s each on 16 vCPUs, summing to 50 s.", "Together these used 64 vCPU-minutes."]}}